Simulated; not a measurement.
{"formula": "Ca4As2S", "space_group": "I-42d", "property": "relaxed structure and formation energy", "method": {"name": "r²SCAN", "program": "dft", "known_error": "On compounds other than oxides and halides in our tests, it missed measured formation enthalpies by 0.06 eV per atom and volumes by 1.6% on average. Its competing phases and elements may have used any of our builds. Put on one zero, their energies agreed within 0.13 meV per atom in nine of ten, but about one magnetic run in fifty ended in another state."}, "notes": ["A learned potential took the relaxation's first steps, and DFT finished it. No distortion of lower symmetry was looked for, except any that an order of spins or orbitals brings, so the crystal may be unstable against one.", "The hull is built from a list of measured and predicted phases of these elements, in the same method. Most of those were relaxed by a learned potential and then loosely by DFT, which in a few left the potential's cell as it was.", "The formation energy is relative to fcc Ca, black As (not its usual form) and orthorhombic S₈.", "Our list of phases has no other structure of this formula, so none was compared.", "The gap in r²SCAN is typically 20 to 30% too narrow, by our tests."], "values": {"formation_energy_eV_per_atom": -1.669, "energy_above_hull_meV_per_atom": 17, "cohesive_energy_eV_per_atom": 4.1, "band_gap_eV": 2.02, "gap_is_direct": true, "least_direct_gap_eV": 2.02, "density_g_per_cm3": 3.3, "volume_Å3_per_atom": 24.57, "magnetic_order": "none", "dimensions_of_bonding": 3, "is_polar": false, "nearest_neighbours_Å": {"Ca–S": 2.89, "Ca–As": 2.91}, "neighbours": {"Ca": "2 S at 2.89 and 3.26 Å and 4 As (2 at 2.91, 1 at 3.15 and 1 at 3.26 Å) [CaS₂As₄ octahedron, uneven bonds, angles 79 to 108°]", "As": "8 Ca (4 at 2.91, 2 at 3.15 and 2 at 3.26 Å)", "S": "8 Ca (4 at 2.89 and 4 at 3.26 Å)"}, "shortest_distances_of_other_pairs_Å": {"Ca–Ca": 3.38}, "lowest_mixture_of_other_formulas": [{"formula": "Ca3As2", "space_group": "Pnma", "share_of_atoms": 0.714, "formation_energy_eV_per_atom": -1.376, "structure_is_from": "our own calculations"}, {"formula": "CaS", "space_group": "Fm-3m", "share_of_atoms": 0.286, "formation_energy_eV_per_atom": -2.461, "structure_is_from": "the Materials Project"}], "energy_above_that_mixture_meV_per_atom": 17}, "structure": {"cell": {"a": 8.803, "c": 8.877}, "sites": [["Ca", "16e", 0.0694, 0.1849, 0.3102], ["As", "8d", 0.3679, 0.25, 0.125], ["S", "4a", 0, 0, 0]], "relaxed_in": "r²SCAN", "before_relaxation": {"source": "a calculated one from the Alexandria database", "space_group": "I-42d", "cell": {"a": 8.844, "c": 8.938}, "sites": [["Ca", "16e", 0.0688, 0.1858, 0.3107], ["As", "8d", 0.368, 0.25, 0.125], ["S", "4a", 0, 0, 0]]}}, "notes_on_the_results": {"notes": ["Through its 4 As and 2 S, Ca shares faces with 5 Ca, edges with 6 Ca, and corners with 15 Ca (Ca–As/S–Ca 130 to 162°).", "The relaxed crystal is itself among the listed phases, one from Alexandria.", "No moments survive from a start with parallel spins.", "The band gap is direct, at Γ."]}, "run_times": {"relaxation_and_ground_state": ["The learned potential PET-MAD, first guess at the structure, which DFT may not use (14 atoms): 11 s on 4 vCPUs (Intel Xeon).", "r²SCAN single point, 2 runs (14 atoms): 12 s (5×5×5 k-mesh) and 18 s (3×3×3 k-mesh, spin-polarised) on 4 vCPUs (AMD EPYC).", "r²SCAN relaxation (14 atoms, 3×3×3 k-mesh, 4 steps): 12 s on 4 vCPUs (AMD EPYC).", "r²SCAN single point with band energies, 2 runs (14 atoms, 3×3×3 k-mesh): 10 s (bands at 3 k-points) and 28 s (bands at 37 k-points) on 4 vCPUs (AMD EPYC).", "Together these used 6.1 vCPU-minutes."]}}